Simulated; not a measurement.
{"formula": "CuAl", "space_group": "C2/m", "property": "vacancy", "of": {"defect": "Cu vacancy", "site": ["Cu", "4i", 0.1087, 0, 0.4454], "charge": 0}, "method": {"name": "r²SCAN supercell, relaxed in a fixed cell", "program": "dft", "known_error": "In 25 pure metals the vacancy's energy was 0.3 eV from the measured one on average and up to 1.1 eV off; no alloy or metallic compound was checked, and of magnetic compounds only two oxides, whose O vacancies were 0.3 and 0.9 eV too high."}, "notes": ["It is in a supercell of 80 atoms that repeats every 10.6 Å.", "In the compound the chemical potential of Cu is at most its element's, and wherever it is lower, the vacancy costs less by as much.", "An element's sites are numbered in the order in which the structure lists them."], "values": {"formation_energy_with_its_atom_put_in_its_element_eV": 0.88, "the_same_with_no_atom_moved_eV": 1.03, "element_as": "fcc Cu (space group Fm-3m)", "change_of_net_moment_muB": 0.0}, "structure": {"cell": {"a": 11.989, "b": 4.064, "c": 6.859, "beta": 124.98}, "sites": [["Cu", "2a", 0, 0, 0], ["Cu", "4i", 0.1087, 0, 0.4454], ["Cu", "4i", 0.2579, 0, 0.2754], ["Al", "2d", 0, 0.5, 0.5], ["Al", "4i", 0.1558, 0, 0.85], ["Al", "4i", 0.3773, 0, 0.7591]], "relaxed_in": "r²SCAN", "starting_structure": "a measured one from the Crystallography Open Database"}, "ground_state": {"method": "r²SCAN", "program": "dft", "energy_above_hull_meV_per_atom": 0, "magnetic_order": "none"}, "notes_on_the_results": {"notes": ["Of the sites that DFT relaxed, the cheapest is Cu2.", "Relaxing moves the nearest atoms: 7 Al by 0.03 to 0.13 Å inwards; 4 Cu by 0.02 Å outwards on average.", "A learned potential (PET-OMat) gave DFT its first guesses, and found no other low minimum by pushing the atoms around this vacancy. Also relaxed: Cu3, 0.19 eV higher (its largest move is Al's 0.23 Å); Cu1, 0.37 eV higher (its largest move is Al's 0.12 Å)."]}, "run_times": {"this_property": ["The learned potential PET-OMat, relaxations of a supercell with a vacancy (79 atoms, 3 defect positions): 34 s on 16 vCPUs (Intel Xeon).", "r²SCAN relaxation in a fixed cell, 4 runs (16 k-points): from 3.7 min to 4.9 min (both of those: 79 atoms, 4 steps) on 16 vCPUs (AMD EPYC), summing to 17 min.", "r²SCAN single point, 11 runs: from 27 s (10 atoms, 1,176 k-points) to 12 min (79 atoms, 147 k-points) on 16 vCPUs (AMD EPYC), summing to 40 min.", "r²SCAN single point (10 atoms, 128 k-points): 15 s on 4 vCPUs (AMD EPYC).", "Together these used 16 vCPU-hours.", "Its runs, timed or not, include those on the perfect crystal, but not any shared ones behind its element's energy."]}}